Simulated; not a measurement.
{"formula": "FeMoO4Cl", "space_group": "P4/nmm", "property": "magnetic ordering temperature, exchange couplings and magnons", "method": {"name": "r²SCAN+U (U = 2.5 eV on Fe and 2.7 eV on Mo) fit to collinear orders' energies, with a classical Monte Carlo", "program": "The DFT code and UppASD 6.0.2", "known_error": "On oxides and fluorides with a U it was mostly too low, and came within a quarter of the measured ordering temperature for 7 of 9 in our first test but only 1 of 11 in a second, where it gave 0.1 to 2 times the measured one, and it was far too high for a ferromagnetic iodide."}, "notes": ["The couplings are from the energies of collinear orders, with the relaxed crystal held. 14 runs were made, in cells of up to 28 atoms. The k-meshes have 24 to 48 points.", "The magnons are from linear spin-wave theory without anisotropy.", "The Curie–Weiss temperature is much rougher than an ordering temperature, and can have the wrong sign where couplings compete.", "A coupling's neighbours are the number of such pairs that an atom of its first site has, on average.", "With the same couplings, quantum spins S would have mean-field and Curie–Weiss temperatures (S + 1)/S times as large as these classical ones.", "With a U the couplings and magnons may still be too strong. Classical spins order too low, which can hide that in the temperature.", "The remaining notes are on the crystal's structure and ground state.", "In our tests on oxides, the gap in r²SCAN with a U missed measured ones by 0.5 eV on average, and was about as often too wide as too narrow.", "r²SCAN+U can choose the wrong magnetic order, or give one to a crystal that really has none."], "structure": {"origin_choice": 2, "cell": {"a": 6.712, "c": 5.276}, "sites": [["Fe", "2c", 0.25, 0.25, 0.2674], ["Mo", "2a", 0.75, 0.25, 0], ["O", "8i", 0.25, 0.5367, 0.1951], ["Cl", "2c", 0.25, 0.25, 0.6925]], "relaxed_in": "r²SCAN+U (U = 2.5 eV on Fe and 2.7 eV on Mo)", "starting_structure": "a measured one from the Crystallography Open Database"}, "values": {"neel_temperature_K": 46, "mean_field_temperature_K": 86, "curie_weiss_temperature_K": -99, "model_keeps_the_order": true, "magnon_bandwidth_meV": 9.3, "fastest_magnon_speed_km_per_s": 6.1, "slowest_magnon_speed_km_per_s": 2.5, "mean_spins_with_what_they_induce_μB": {"Fe": 5.0}, "chief_couplings": [{"pair": "Fe–Fe", "distance_Å": 5.28, "neighbours": 2, "spins": "opposed", "J_meV": -8.8}, {"pair": "Fe–Fe", "distance_Å": 5.34, "neighbours": 4, "spins": "half opposed", "J_meV": -0.15}, {"pair": "Fe–Fe", "distance_Å": 5.52, "neighbours": 4, "spins": "half opposed", "J_meV": -0.6}, {"pair": "Fe–Fe", "distance_Å": 6.71, "neighbours": 4, "spins": "opposed", "J_meV": -1.2}, {"pair": "Fe–Fe", "distance_Å": 8.54, "neighbours": 8, "spins": "parallel", "J_meV": -0.02}]}, "measured": ["The measured magnetic order is antiferromagnetic (Torardi et al., Journal of Solid State Chemistry, 1984).", "A real order can be non-collinear, or repeat over a longer distance than any of the few arrangements that are calculated.", "Measured: Néel temperature 69.2 K (tetragonal layered, 3D ordering, Mössbauer spectroscopy)."], "ground_state": {"method": "r²SCAN+U", "program": "dft", "energy_above_hull_meV_per_atom": 0, "magnetic_order": "antiferromagnetic"}, "notes_on_the_results": {"notes": ["They are fitted to E = −Σ J e·e over pairs of unit vectors, so a positive J favours parallel spins. There are 5 couplings, out to 8.5 Å, which take in those of longer bonds. The fit misses the energies by 0.03 meV per spin, where those energies span 24 meV per spin.", "All of one atom's couplings add up to: Fe +22.1 meV. In such a sum each counts as positive where it favours this order. In the model, parallel spins lie 24 meV per spin above this order, with the structure held.", "In the model this order is stable against every small turn, so no spiral, canting or other order lies lower."]}, "run_times": {"this_property": ["r²SCAN+U single point, 12 runs (spin-polarised): from 12 s (14 atoms, 48 k-points) to 37 s (28 atoms, 3×3×3 k-mesh) on 4 vCPUs (AMD EPYC), summing to 4.8 min.", "r²SCAN+U single point, 2 runs (28 atoms, 24 k-points, spin-polarised): 12 s each on 16 vCPUs (AMD EPYC).", "UppASD, classical Heisenberg Monte Carlo temperature scan with the model's ground state and spin waves (4 spins and 44 couplings per cell, supercells of some thousands of spins): 22 s on 16 vCPUs (AMD EPYC).", "Together these used 32 vCPU-minutes."]}}